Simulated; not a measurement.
{"formula": "MgCdSn2As4", "space_group": "I-4", "property": "Bader charges", "method": {"name": "r²SCAN+rVV10, with Bader's analysis of the density", "program": "our DFT code", "known_error": "In our tests on over 100 crystals, our DFT code's and VASP's mean charges of an element differed by 0.01 e in the median, and by about 0.3 e at most, in perchlorates, where our DFT code's match a calculation with all the electrons."}, "notes": ["A Bader charge is not an oxidation state: in a salt it's usually smaller, and in an alloy it also counts how the atoms share the space.", "Our own script averages the atoms' charges, and gives any maximum of the density on a bond between two like atoms of a non-metal or metalloid to those atoms.", "The values leave out spin–orbit coupling."], "caution": "The crystal's structure or ground state is in some doubt; see the notes after the results.", "structure": {"cell": {"a": 6.095, "c": 11.903}, "sites": [["Mg", "2a", 0, 0, 0], ["Cd", "2c", 0, 0.5, 0.25], ["Sn", "2b", 0, 0, 0.5], ["Sn", "2d", 0, 0.5, 0.75], ["As", "8g", 0.2469, 0.252, 0.8765]], "relaxed_in": "r²SCAN+rVV10", "starting_structure": "a calculated one from the Open Quantum Materials Database"}, "values": {"mean_charges_e": {"Mg": 1.59, "Cd": 0.55, "Sn": 0.85, "As": -0.96}, "mean_basin_volumes_Å3": {"Mg": 7.2, "Cd": 23.4, "Sn": 24.9, "As": 35.1}}, "ground_state": {"method": "r²SCAN+rVV10", "program": "our DFT code", "energy_above_hull_meV_per_atom": 0, "magnetic_order": "none"}, "notes_on_the_results": {"notes": ["The remaining notes are on the crystal's structure and ground state.", "At its size, the gap in r²SCAN+rVV10 is typically 20 to 40% too narrow, by our tests, and can be under half the real one."]}, "run_times": {"this_property": ["Our DFT code, r²SCAN+rVV10 single point with Bader charges (8 atoms, 200 k-points): 52 s on 4 vCPUs (Intel Xeon)."]}}